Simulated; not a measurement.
{"formula": "BaCaF4", "space_group": "P4/mmm", "property": "electronic permittivity and Born charges", "method": {"name": "HSE06 perturbation theory, with the ions held, on the structure from r²SCAN", "program": "dft", "known_error": "In our tests of HSE06 on 19 crystals without moments, the electronic permittivity was typically 2% from the measured one, and at worst 35% too low."}, "notes": ["The indices and the reflectance, at normal incidence, hold well below the gap and above the vibrations, and the polarisability is by Clausius and Mossotti's relation. A single permittivity is a mean over directions, and the single index and the reflectance follow from the mean electronic permittivity. The principal indices are listed lowest first, and the birefringence is their spread.", "Tensors have x along a and y in the plane of a and b, and a Born tensor is that of the atom at its site's listed position, with a row for each direction of the field.", "The structure's stability wasn't tested in HSE06.", "The remaining notes are on the crystal's structure and ground state.", "The gap of a halide in r²SCAN is typically 25 to 35% too narrow, by our tests."], "values": {"electronic_permittivity": 2.19, "refractive_index": 1.48, "principal_refractive_indices": [1.476, 1.476, 1.484], "birefringence": 0.009, "reflectance_below_the_gap": 0.037, "electronic_polarisability_Å3_per_formula_unit": 6.69, "electronic_permittivity_tensor": [[2.18, 0, 0], [0, 2.18, 0], [0, 0, 2.2]], "born_charges_e": [{"site": "Ba", "mean": 2.56, "tensor": [[2.48, 0, 0], [0, 2.48, 0], [0, 0, 2.7]]}, {"site": "Ca", "mean": 2.39, "tensor": [[2.38, 0, 0], [0, 2.38, 0], [0, 0, 2.4]]}, {"site": "F", "mean": -1.24, "tensor": [[-1.15, 0, 0], [0, -1.28, 0], [0, 0, -1.27]]}]}, "structure": {"cell": {"a": 4.072, "c": 5.965}, "sites": [["Ba", "1a", 0, 0, 0], ["Ca", "1d", 0.5, 0.5, 0.5], ["F", "4i", 0, 0.5, 0.2772]], "relaxed_in": "r²SCAN", "starting_structure": "a calculated one from the Alexandria database"}, "ground_state": {"method": "r²SCAN", "program": "dft", "energy_above_hull_meV_per_atom": 63, "magnetic_order": "none"}, "run_times": {"this_property": ["HSE06 single point (6 atoms, 36 k-points): 11 s on 16 vCPUs (Intel Xeon).", "HSE06 DFPT permittivity and Born charges with their ground state (6 atoms, 36 k-points, further k-points of its own for the field's response): 12 s on 16 vCPUs (Intel Xeon).", "Together these used 6.1 vCPU-minutes."]}}